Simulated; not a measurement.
{"formula": "CaRu2O6", "space_group": "P-31m", "property": "electronic permittivity and Born charges", "method": {"name": "HSE06 perturbation theory, with the ions held, on the structure from r²SCAN, in its magnetic order", "program": "dft", "known_error": "In our tests of HSE06 on 15 magnetic insulators, beside four in which it gave no value or didn't finish, the electronic permittivity was typically 6% from the measured one, and no crystal's mean error was much over 10%, except in two compounds of Eu, whose values were 20 and 51% too high, but no tested crystal had a moment on a 4d or 5d metal."}, "notes": ["The indices and the reflectance, at normal incidence, hold well below the gap and above the vibrations, and the polarisability is by Clausius and Mossotti's relation. A single permittivity is a mean over directions, and the single index and the reflectance follow from the mean electronic permittivity. The principal indices are listed lowest first, and the birefringence is their spread.", "Tensors have x along a and y in the plane of a and b, and a Born tensor is that of the atom at its site's listed position, with a row for each direction of the field.", "The structure's stability wasn't tested in HSE06.", "The remaining notes are on the crystal's structure and ground state.", "r²SCAN can choose the wrong magnetic order, or give one to a crystal that really has none."], "caution": "Some of these results are doubtful; see the notes after them.", "values": {"electronic_permittivity": 6.75, "refractive_index": 2.6, "principal_refractive_indices": [1.893, 2.886, 2.886], "birefringence": 0.992, "reflectance_below_the_gap": 0.197, "electronic_polarisability_Å3_per_formula_unit": 17.8, "electronic_permittivity_tensor": [[8.33, 0, 0], [0, 8.33, 0], [0, 0, 3.58]], "born_charges_e": [{"site": "Ca", "mean": 2.81, "tensor": [[2.5, 0, 0], [0, 2.5, 0], [0, 0, 3.42]]}, {"site": "Ru", "mean": 6.57, "tensor": [[8.49, 0, 0], [0, 8.49, 0], [0, 0, 2.73]]}, {"site": "O", "mean": -2.66, "tensor": [[-1.5, 0, -0.46], [0, -4.99, 0], [-0.64, 0, -1.48]]}]}, "structure": {"cell": {"a": 5.176, "c": 4.905}, "sites": [["Ca", "1a", 0, 0, 0], ["Ru", "2d", "1/3", "2/3", 0.5], ["O", "6k", 0.3714, 0, 0.2868]], "relaxed_in": "r²SCAN", "starting_structure": "a calculated one from the Alexandria database"}, "ground_state": {"method": "r²SCAN", "program": "dft", "energy_above_hull_meV_per_atom": 0, "magnetic_order": "antiferromagnetic"}, "notes_on_the_results": {"notes": ["Where the gap without exact exchange is narrow or closed, as it is here, HSE06's electronic permittivity can be far off.", "The remaining notes are on the crystal's structure and ground state.", "Without a U, the gap in r²SCAN of a compound with moments on an open d shell can be several times too narrow.", "The ground state leaves out spin–orbit coupling, which is strong on Ru, and can change or remove the moments, and with them the order and any gap."]}, "run_times": {"this_property": ["HSE06 single point (18 atoms, 48 k-points, spin-polarised): 64 s on 16 vCPUs (AMD EPYC).", "HSE06 DFPT permittivity and Born charges with their ground state (18 atoms, 48 k-points, spin-polarised): 18 min on 16 vCPUs (AMD EPYC).", "Together these used 5.1 vCPU-hours."]}}